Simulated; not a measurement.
{"formula": "Ba3Cr2O8", "space_group": "Cc", "property": "relaxed structure and formation energy", "method": {"name": "r²SCAN+U (U = 1 eV on Cr)", "program": "dft", "known_error": "On oxides and halides with a U in our tests, it missed measured formation enthalpies by 0.03 eV per atom and volumes by 1% on average. Its competing phases and elements may have used any of our builds. Put on one zero, their energies agreed within 0.13 meV per atom in nine of ten, but about one magnetic run in fifty ended in another state."}, "notes": ["The hull is built from a list of measured and predicted phases of these elements, in the same method. Most of those were relaxed by a learned potential and then loosely by DFT, which in a few left the potential's cell as it was.", "The energies of the metals with a U, and of O₂, F₂ and Cl₂, each have a shift that is fitted to measured formation enthalpies.", "A label such as Ba1 counts that element's sites, in the structure's order.", "The formation energy is relative to bcc Ba, Cr's fitted energy and O₂'s fitted energy.", "r²SCAN+U can choose the wrong magnetic order, or give one to a crystal that really has none."], "caution": "Some of these results are doubtful; see the notes after them.", "values": {"formation_energy_eV_per_atom": -2.686, "energy_above_hull_meV_per_atom": 0, "band_gap_eV": 0.56, "gap_is_direct": true, "least_direct_gap_eV": 0.56, "density_g_per_cm3": 5.24, "volume_Å3_per_atom": 15.69, "magnetic_order": "ferromagnetic", "kind_of_order_is_decided_in_this_method": true, "net_moment_μB_per_formula_unit": 2.0, "dimensions_of_bonding": 3, "is_polar": true, "nearest_neighbours_Å": {"Cr–O": 1.68, "Ba–O": 2.63}, "neighbours": {"Ba1": "12 O at 2.72 to 3.61 Å and 6 Cr at 3.56 to 3.78 Å", "Ba2 and Ba3": "10 O at 2.63 to 2.97 Å", "Cr1 and Cr2": "4 O at 1.68 to 1.71 Å [CrO₄ tetrahedron, angles 106 to 114°]", "O1, O2, O3, O6, O7 and O8": "1 Cr at 1.70 to 1.71 Å and 4 Ba at 2.72 to 2.97 Å", "O4 and O5": "1 Cr at 1.68 Å and 4 Ba (1 at 2.63 and 3 at 3.03 to 3.61 Å)"}, "shortest_distances_of_other_pairs_Å": {"Ba–Cr": 3.51, "Ba–Ba": 3.72, "Cr–Cr": 3.98}, "lowest_mixture_of_other_formulas": [{"formula": "Ba2CrO4", "space_group": "Pnma", "share_of_atoms": 0.538, "formation_energy_eV_per_atom": -2.773, "structure_is_from": "the Materials Project"}, {"formula": "BaCrO4", "space_group": "Pnma", "share_of_atoms": 0.462, "formation_energy_eV_per_atom": -2.51, "structure_is_from": "the Materials Project"}], "energy_above_that_mixture_meV_per_atom": -34}, "measured": ["Measured at an unlisted temperature, in space group R-3m: a = 5.745 Å and c = 21.388 Å (Aczel et al., Acta Crystallographica E, 2007; COD 2216715). The relaxed volume is 0.1% larger. The relaxed crystal is less symmetric than the measured one: its cell's shape differs by strains of up to 0.1%, and its atoms are displaced by up to 0.19 Å. The measured crystal has half as many atoms in its primitive cell.", "The measured Weiss temperature is −6.6 K, by magnetic susceptibility, on a polycrystal, for the crystal whose published structure has space group R-3m (Nakajima et al., Journal of the Physical Society of Japan, 2006).", "Measured on Ba3(CrO4)2 (hexagonal, R-3m): density 5.25 g/cm³ (298 K).", "Measured on Ba3Cr2O8 (R-3m): volume 15.68 Å³/atom (296 K, diffraction).", "Measured on Ba3Cr2O8 (R-3m): volume 15.74 Å³/atom (diffraction)."], "structure": {"cell": {"a": 9.961, "b": 5.748, "c": 14.628, "beta": 103.05}, "sites": [["Ba", "4a", 0, 0.238, 0], ["Ba", "4a", 0.0916, 0.2512, 0.3088], ["Ba", "4a", 0.3861, 0.2512, 0.1911], ["Cr", "4a", 0.1922, 0.2483, 0.6102], ["Cr", "4a", 0.2854, 0.2507, 0.8897], ["O", "4a", 0.1112, 0.2495, 0.8461], ["O", "4a", 0.1285, 0.4928, 0.651], ["O", "4a", 0.1287, 0.0078, 0.6546], ["O", "4a", 0.138, 0.2288, 0.4929], ["O", "4a", 0.3084, 0.2674, 0.0071], ["O", "4a", 0.3548, 0.4875, 0.8473], ["O", "4a", 0.3555, 0.0099, 0.8516], ["O", "4a", 0.3666, 0.2523, 0.6494]], "relaxed_in": "r²SCAN+U (U = 1 eV on Cr)", "before_relaxation": {"source": "a calculated one from the Materials Project", "space_group": "P1", "cell": {"a": 5.846, "b": 5.848, "c": 14.819, "alpha": 101.27, "beta": 90.05, "gamma": 119.97}, "sites": [["Ba", "1a", 0, 0, 0], ["Ba", "1a", 0.0795, 0.1863, 0.3094], ["Ba", "1a", 0.3733, 0.7742, 0.1906], ["Ba", "1a", 0.4875, 0.0045, 0.5001], ["Ba", "1a", 0.5812, 0.1868, 0.8094], ["Ba", "1a", 0.875, 0.775, 0.6906], ["Cr", "1a", 0.1807, 0.3887, 0.6104], ["Cr", "1a", 0.2747, 0.5745, 0.8895], ["Cr", "1a", 0.681, 0.3878, 0.1104], ["Cr", "1a", 0.7737, 0.5742, 0.3896], ["O", "1a", 0.0823, 0.713, 0.3491], ["O", "1a", 0.1011, 0.2254, 0.8472], ["O", "1a", 0.106, 0.7133, 0.8476], ["O", "1a", 0.1291, 0.2784, 0.4925], ["O", "1a", 0.2866, 0.6266, 0.0075], ["O", "1a", 0.3538, 0.7372, 0.6501], ["O", "1a", 0.3592, 0.2594, 0.6525], ["O", "1a", 0.375, 0.2575, 0.1536], ["O", "1a", 0.5848, 0.7132, 0.8504], ["O", "1a", 0.6004, 0.2251, 0.3466], ["O", "1a", 0.6037, 0.7135, 0.3495], ["O", "1a", 0.612, 0.286, 0.9926], ["O", "1a", 0.7972, 0.6222, 0.5076], ["O", "1a", 0.86, 0.7366, 0.1503], ["O", "1a", 0.8612, 0.2588, 0.151], ["O", "1a", 0.8732, 0.2616, 0.6523]]}}, "notes_on_the_results": {"notes": ["DFT reaches this structure both by itself and after a learned potential has taken the relaxation's first steps. No distortion of lower symmetry was looked for, except any that an order of spins or orbitals brings, so the crystal may be unstable against one.", "The crystal's relaxation began in space group P1 with 26 atoms in the primitive cell, and ended within 0.03 Å of the higher symmetry of space group Cc.", "Through its 12 O, Ba1 shares faces with 8 Ba, and edges with 6 Ba and 6 Cr. Through their 10 O, Ba2 and Ba3 each share faces with 7 Ba, edges with 3 Cr, and corners with 6 Ba and 4 Cr. Through its 4 O, each Cr shares edges with 6 Ba, and corners with 4 Ba.", "Another structure of this formula, one from the Materials Project in space group C2, is level with the crystal, and has nearly the same volume.", "Occupations of the d shells' natural orbitals, out of 1 for each spin, with U = 1 eV on Cr: Cr1, majority 0.96, 0.44, 0.43, 0.42, 0.38 and minority 0.39, 0.38, 0.36, 0.33, 0.27; Cr2, majority 0.96, 0.43 × 2, 0.42, 0.38 and minority 0.39, 0.38, 0.36, 0.33, 0.27.", "The electrons with a U may settle in several states, and this is the lowest that a search found in this cell.", "The band gap is direct, at the zone-boundary point k = (1, 0, 0). Both edges of the gap belong to the majority spin. The conduction bands are as low at a point near k = (0.26, 0.42, −0.03), to within 0.01 eV. Here k is in the reciprocal axes of the conventional cell.", "In our tests on oxides of tetravalent or pentavalent Cr, so narrow a gap in r²SCAN with a U was typically a quarter of HSE06's. So it may be several times too narrow, though the only one that we could set against measurement was too wide."]}, "run_times": {"relaxation_and_ground_state": ["The learned potential PET-OMat, first guess at the structure, which DFT may not use (26 atoms): 21 s on 4 vCPUs (AMD EPYC).", "r²SCAN+U single point, 24 runs: from 12 s (26 atoms, 16 k-points, spin-polarised, light settings) to 2.0 min (104 atoms, 15 k-points, spin-polarised, light settings) on 16 vCPUs (AMD EPYC), summing to 17 min.", "r²SCAN+U search for the lowest filling of the orbitals, 3 runs (26 atoms, 9 k-points, spin-polarised, light settings): 43 s to 4.0 min each on 4 vCPUs (AMD EPYC), summing to 8.2 min.", "r²SCAN+U relaxation, 7 runs (26 atoms, spin-polarised): from 46 s (24 k-points, 6 steps) to 1.8 min (50 k-points, 8 steps) on 16 vCPUs (AMD EPYC), summing to 10 min.", "r²SCAN+U single point with band energies, 3 runs (26 atoms, 112 k-points, spin-polarised): from 67 s (bands at 15 k-points) to 2.4 min (bands at 186 k-points) on 16 vCPUs (AMD EPYC), summing to 5.0 min.", "Together these used 9.0 vCPU-hours."]}}